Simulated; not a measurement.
{"material": "GaN with Sc on 25% of the cation sites, as a (0001) film at 0% biaxial strain", "series": ["GaN with n Sc on cation sites, in a cell of 48 formula units, as a film at 0% strain: the number n changes", "GaN with 12 Sc on cation sites, in a cell of 48 formula units, as a film: the strain changes"], "method": "Plane-wave PAW DFT in our DFT code, with static nuclei, in a neutral periodic cell of 48 formula units, Ga36Sc12N48. Structures were searched with the learned potential PET-MAD, which also proposed the steps, and relaxed on r²SCAN+rVV10's forces at the k-point (¼, ¼, ¼). Values in r²SCAN, PBEsol and LDA are each relaxed again in that functional, on its own lattice, and HSE06's are single points on the r²SCAN+rVV10 structures. Energies, gaps and charges are taken on four k-points that include Γ, after a search for lower electronic states, which also tries spin in the main method, and in the others if the gap is narrow. A gap is between the last filled and the first empty level there, a defect's included. The smooth cutoff is centred at 570 eV, or 510 eV in HSE06. The film is a bulk cell with no surfaces, whose plane is held at this strain from the same composition's stress-free wurtzite phase (positive is tensile). Its height is free. The cations are in one fixed quasi-random arrangement. Coordinations are Hoppe's effective ones, with their weighted bond lengths. The dopants' and vacancies' sites aren't searched again in the reversed state, so it can differ in energy. Uniform reversal is a climbing elastic band on which the columns of atoms along c are held in step. The atoms are otherwise free. A barrier is its top over the starting state. That top wasn't tested for a second unstable direction, so a lower way may lie beside it. The polarisation is half the charge that a reversal moves along c, by Berry phases. Those phases, and the images' and the reversed state's energies, are at (¼, ¼, ¼). The steepest slope is the field along c at which the band's own path would run downhill throughout. Nothing is relaxed in a field, so it only estimates the intrinsic coercive field. Real films switch by nuclei and moving walls, at lower fields. The free path holds no atoms, and its barrier depends on the cell's size. It was searched with PET-MAD, on which its way between the saddles rests. The other methods have only the saddle that is highest in the main one.", "known_errors": ["The checks against measurements give mean differences, for r²SCAN+rVV10 unless another method is named. Our marks were set beforehand. A value's is in brackets, and changes between compositions or stresses have to be within 50% of their size, with 80% going the right way.", "The polarisation, against the remanent one of AlScN, AlBN, AlYN, AlGdN, GaScN and ZnMgO films: 7% off on 15 values (mark 10%); the changes are 37% off; 6 of 6 go the right way. This met our marks.", "The steepest slope of a uniform reversal's energy against its polarisation, in stress-free cells, against alloy films' coercive fields: 4.0 times as large on 9 values (mark 50%). This missed our marks. In clamped AlScN it's 6 times. Films switch by nuclei and moving walls.", "That slope's relative changes, against those of coercive fields: the changes are 39% off; 12 of 14 go the right way. This met our marks.", "Barriers have no measured values. Other dopants weren't checked, nor the effects of vacancies.", "VASP's r²SCAN+rVV10 differs by 1% on 6 barriers (of 228 meV per formula unit on average).", "In undoped crystals, on 24 barriers (of 409 meV per formula unit on average), the differences from the RPA are 3% for r²SCAN+rVV10, 4% for r²SCAN, 8% for PBEsol, 4% for LDA and 2% for HSE06.", "The free path is searched twice, the second time harder, and the lower sound one is kept. ", "Our DFT code warns that the Berry phases' mesh is coarse, but 2×2×4 k-points changed 7 polarisations by 0.2% at most.", "Another quasi-random arrangement of the dopants changed 12 uniform barriers by 4% on average, and 19 meV per formula unit at most."], "starting_state": {"r²SCAN+rVV10": {"a_A": 3.267, "c_A": 5.192, "c_over_a": 1.589, "mean_u": 0.3835, "least_and_most_buckling_of_a_column_A": [0.47, 0.65], "volume_per_cation_site_A3": 24.0, "by_element": {"Ga": {"coordination": 4.0, "bond_A": 1.955, "bader_charge_e": 1.65}, "Sc": {"coordination": 4.0, "bond_A": 2.075, "bader_charge_e": 1.9}, "N": {"coordination": 3.9, "bond_A": 1.978, "bader_charge_e": -1.71}}, "mean_stress_in_the_plane_GPa": 0.0}, "gap_eV": {"r²SCAN+rVV10": 2.83, "HSE06": 3.66}}, "uniform_reversal": {"by the layered hexagonal structure": {"motion": "Each buckled layer flattens, and buckles the other way.", "barrier_meV_per_formula_unit": {"r²SCAN+rVV10": 385.1, "r²SCAN": 385.6, "PBEsol": 362.9, "LDA": 376.6, "HSE06": 392.1}, "polarisation_uC_per_cm2": {"r²SCAN+rVV10": 121.3, "r²SCAN": 121.1, "PBEsol": 121.5, "LDA": 123.6}, "steepest_slope_as_a_field_there_and_back_MV_per_cm": {"r²SCAN+rVV10": [30.3, 30.4], "r²SCAN": [30.2, 30.5], "PBEsol": [28.3, 28.4], "LDA": [29.5, 29.7]}, "reversed_state's_energy_meV_per_formula_unit": {"r²SCAN+rVV10": 2.2, "r²SCAN": 2.1, "PBEsol": 1.7, "LDA": 2.0}, "r²SCAN+rVV10": {"anions'_mean_travel_against_the_cations_A": 1.211, "effective_charge_of_an_anion_over_that_travel_e": -3.0, "images": {"charge_switched_uC_per_cm2": [0.0, 4.9, 13.8, 29.5, 52.3, 83.7, 121.7, 158.7, 189.4, 212.5, 228.4, 237.7, 242.7], "energy_meV_per_formula_unit": [0.0, 9.6, 38.4, 96.8, 198.5, 323.3, 385.1, 326.0, 204.7, 101.3, 41.4, 11.9, 2.2], "largest_force_left_eV_per_A": 0.04}}, "top": {"r²SCAN+rVV10": {"a_A": 3.267, "c_A": 4.888, "c_over_a": 1.496, "mean_u": 0.5004, "least_and_most_buckling_of_a_column_A": [-0.01, 0.0], "volume_per_cation_site_A3": 22.59, "by_element": {"Ga": {"coordination": 3.1, "bond_A": 1.86, "bader_charge_e": 1.69}, "Sc": {"coordination": 4.0, "bond_A": 2.043, "bader_charge_e": 1.88}, "N": {"coordination": 3.1, "bond_A": 1.894, "bader_charge_e": -1.73}}, "mean_stress_in_the_plane_GPa": -20.1}, "gap_eV": {"r²SCAN+rVV10": 2.44, "HSE06": 3.21}}}}, "lowest_free_path_found": {"search": "PET-MAD relaxed 10 paths, towards 1 reversed state. The one that was kept, by its r²SCAN+rVV10 top, began as the route by the layered hexagonal structure, taken by single columns. It has 20 high summits in PET-MAD, of which r²SCAN+rVV10 refined 1.", "barrier_meV_per_formula_unit": {"r²SCAN+rVV10": 97.1, "r²SCAN": 92.0, "PBEsol": 90.2, "LDA": 96.2, "HSE06": 90.1}, "r²SCAN+rVV10": {"barrier_eV_per_cell": 4.66, "barrier_over_the_lowest_uniform_one": 0.25, "columns_at_the_top": {"under a fifth of the way": 15, "on their way": 1, "over four fifths of the way": 8}}, "top": {"r²SCAN+rVV10": {"a_A": 3.267, "c_A": 5.267, "c_over_a": 1.612, "mean_u": 0.4617, "least_and_most_buckling_of_a_column_A": [-0.7, 0.68], "volume_per_cation_site_A3": 24.34, "by_element": {"Ga": {"coordination": 3.9, "bond_A": 1.945, "bader_charge_e": 1.65}, "Sc": {"coordination": 4.0, "bond_A": 2.07, "bader_charge_e": 1.89}, "N": {"coordination": 3.9, "bond_A": 1.969, "bader_charge_e": -1.71}}, "mean_stress_in_the_plane_GPa": -1.9}, "gap_eV": {"r²SCAN+rVV10": 2.57, "HSE06": 3.39}}}, "changes": {"from": "GaN with Sc on 25% of the cation sites, stress-free", "the barrier to uniform reversal by the layered hexagonal structure, in meV per formula unit": {"r²SCAN+rVV10": 116.9, "r²SCAN": 106.8, "PBEsol": 114.6, "LDA": 124.5, "HSE06": 116.0, "methods_agree_on_the_sign": "yes"}, "the barrier on the lowest free path found, in meV per formula unit": {"r²SCAN+rVV10": 1.7, "r²SCAN": 1.3, "PBEsol": 1.5, "LDA": 1.8, "HSE06": 2.0, "methods_agree_on_the_sign": "too close to tell"}, "the polarisation that reverses by the layered hexagonal structure, in μC/cm²": {"r²SCAN+rVV10": -0.1, "r²SCAN": 0.0, "PBEsol": 0.0, "LDA": -0.1, "methods_agree_on_the_sign": "too close to tell"}}, "r²SCAN+rVV10_structure_at_the_top_by_the_layered_hexagonal_structure": {"cell_A": [[9.801, 0.0, 0.0], [0.0, 11.317, 0.0], [0.0, 0.0, 9.776]], "fractional_positions": {"Ga": "0.9956 0.0086 0.9708; 0.1582 0.2556 0.9551; 0.0017 0.1651 0.2280; 0.1663 0.4114 0.2338; 0.9957 0.9989 0.4701; 0.1597 0.2483 0.4840; 0.9901 0.1688 0.7127; 0.1562 0.4201 0.7063; 0.0001 0.4962 0.9792; 0.0053 0.6707 0.2173; 0.1634 0.9216 0.2137; 0.9942 0.5020 0.4629; 0.1612 0.7514 0.4712; 0.9951 0.6664 0.7250; 0.1599 0.9188 0.7267; 0.3284 0.1708 0.2169; 0.4972 0.4064 0.2246; 0.5066 0.2458 0.4813; 0.3309 0.4960 0.9667; 0.5028 0.7408 0.9722; 0.4997 0.9218 0.2156; 0.5048 0.7512 0.4693; 0.5055 0.9147 0.7254; 0.8376 0.2538 0.9789; 0.6669 0.1613 0.2075; 0.6707 0.9994 0.4711; 0.8295 0.2478 0.4626; 0.6747 0.1638 0.7366; 0.8375 0.4176 0.7195; 0.6702 0.5032 0.9753; 0.8350 0.7474 0.9777; 0.8377 0.9190 0.2215; 0.6708 0.4991 0.4676; 0.8359 0.7509 0.4640; 0.6780 0.6714 0.7183; 0.8369 0.9169 0.7198", "Sc": "0.1593 0.7511 0.9690; 0.3312 0.0010 0.9700; 0.5021 0.2545 0.9679; 0.3335 0.9985 0.4701; 0.3288 0.1691 0.7217; 0.5095 0.4195 0.7194; 0.3325 0.6638 0.2212; 0.3320 0.4939 0.4724; 0.3333 0.6703 0.7183; 0.6732 0.9920 0.9705; 0.8346 0.4141 0.2230; 0.6678 0.6689 0.2248", "N": "0.0002 0.0029 0.2223; 0.1639 0.2479 0.2237; 0.9959 0.1639 0.4719; 0.1508 0.4113 0.4683; 0.9977 0.0048 0.7189; 0.1488 0.2568 0.7160; 0.9975 0.1716 0.9692; 0.1659 0.4183 0.9723; 0.0118 0.5068 0.2215; 0.1636 0.7587 0.2048; 0.0004 0.6657 0.4717; 0.1556 0.9132 0.4689; 0.9964 0.5031 0.7209; 0.1548 0.7549 0.7357; 0.9887 0.6572 0.9709; 0.1546 0.9261 0.9719; 0.3320 0.0052 0.2221; 0.4986 0.2430 0.2094; 0.3334 0.1773 0.4867; 0.5143 0.4092 0.4882; 0.3335 0.9893 0.7191; 0.5122 0.2438 0.7393; 0.3208 0.1754 0.9526; 0.5019 0.4296 0.9557; 0.3348 0.4852 0.2394; 0.4971 0.7612 0.2260; 0.3314 0.6758 0.4708; 0.5116 0.9146 0.4731; 0.3234 0.4949 0.7004; 0.5151 0.7508 0.7159; 0.3385 0.6591 0.9695; 0.4982 0.9022 0.9684; 0.6685 0.9966 0.2091; 0.8328 0.2383 0.2291; 0.6666 0.1620 0.4673; 0.8332 0.4150 0.4582; 0.6715 0.9990 0.7331; 0.8297 0.2544 0.7129; 0.6801 0.1683 0.9769; 0.8335 0.4167 0.9847; 0.6533 0.4925 0.2189; 0.8455 0.7560 0.2300; 0.6694 0.6643 0.4588; 0.8323 0.9164 0.4703; 0.6844 0.5102 0.7245; 0.8374 0.7545 0.7120; 0.6711 0.6673 0.9847; 0.8480 0.9081 0.9714"}}, "run_times": ["one route's r²SCAN+rVV10 relaxations and elastic bands in our DFT code, with starts and steps from PET-MAD (96 atoms): 1,071 s on 8 vCPUs (Intel Xeon).", "a search for paths with PET-MAD, and its r²SCAN+rVV10 saddles in our DFT code, 2 runs (96 atoms): 2,970 to 7,899 s each on 8 vCPUs (AMD EPYC, Intel Xeon).", "r²SCAN+rVV10 single points in our DFT code, with a search for lower electronic states and Bader charges (96 atoms): 745 s on 8 vCPUs (Intel Xeon).", "the phases, bands and saddle relaxed again in r²SCAN, in our DFT code, with steps from PET-MAD (96 atoms): 1,149 s on 8 vCPUs (Intel Xeon).", "r²SCAN single points in our DFT code, with a search for lower electronic states (96 atoms): 598 s on 8 vCPUs (Intel Xeon).", "the phases, bands and saddle relaxed again in PBEsol, in our DFT code, with steps from PET-MAD (96 atoms): 372 s on 8 vCPUs (Intel Xeon).", "PBEsol single points in our DFT code, with a search for lower electronic states (96 atoms): 63 s on 8 vCPUs (AMD EPYC).", "the phases, bands and saddle relaxed again in LDA, in our DFT code, with steps from PET-MAD (96 atoms): 442 s on 8 vCPUs (AMD EPYC).", "LDA single points in our DFT code, with a search for lower electronic states (96 atoms): 77 s on 8 vCPUs (Intel Xeon).", "HSE06 single points in our DFT code, with a search for lower electronic states (96 atoms): 1,535 s on 16 vCPUs (Intel Xeon).", "r²SCAN+rVV10 single points in our DFT code, with a search for lower electronic states and Berry phases (96 atoms): 1,095 s on 8 vCPUs (Intel Xeon).", "r²SCAN single points in our DFT code, with a search for lower electronic states and Berry phases (96 atoms): 526 s on 8 vCPUs (AMD EPYC).", "PBEsol single points in our DFT code, with a search for lower electronic states and Berry phases (96 atoms): 141 s on 8 vCPUs (AMD EPYC).", "LDA single points in our DFT code, with a search for lower electronic states and Berry phases (96 atoms): 119 s on 8 vCPUs (AMD EPYC)."]}